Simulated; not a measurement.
{"series": "Wet etching of Ge(OGeH₃)₂(GeH₃)–GeH₃, with 3 further water molecules", "what_changes": "the etchant", "about": "These values are gathered from the members' own records, and the series may have further members that aren't given here. A pair of members is compared in the methods that have both. The methods disagree on it if two put it in opposite orders, each by more than any stated margin, and it's otherwise too close to tell if one is within that margin. Signs are counted likewise. A percentage is null where the mean size is within the margin. Agreement between methods doesn't show that they're right.", "quantities": [{"quantity": "the free-energy barrier at 25 °C, in kJ/mol, as the largest rise from the separate reactants, their complex or an intermediate", "methods_and_checks": ["Each cluster is a free molecule, whose name gives the bond that breaks after a dash, or as atoms 1 and 2 of its SMILES, and one step's rate isn't a film's etch rate. The functionals' values are def2-TZVPD single points by PySCF 2.15.1, in SMD water unless another continuum is named, on B3LYP-D4's structures, which a learned potential proposed, and with B3LYP-D4's vibrations. Any CCSD(T) is Psi4 1.11's DLPNO, with MP2's correction to the basis limit and ωB97M-V's solvation. The separate reactants are the cluster alone, and the etchant with its waters, each at 1 mol/L but for water, which is pure. Every method's barrier is along the path whose top is the lowest found by ωB97M-V, though it may start from a minimum beside that path, and every method's highest free energy is on that same path, which needn't be the lowest by the other methods. These calculations missed their check against measurements. ωB97M-V's barriers are 13 kJ/mol (17%) off on average for molecules in water, and order 49 of 53 clearly different pairs rightly, but its differences are about as far off as the measured ones are large. Against films' etch rates it's 27 kJ/mol (30%) off for Si, Ge and their compounds, and 44 (54%) too low for metals' oxides. It orders only 24 of 35 clear pairs of films rightly, and wrongly makes nitride faster than silica in dilute HF, and Ge slower than Si in H₂O₂.", {"for": ["OH⁻"], "about": "Water's own path also runs in such a bath, so a barrier above water's doesn't mean that this etchant slows the step."}, {"for": ["H₂O₂, as an oxidant", "HO₂⁻, as an oxidant", "peracetic acid, as an oxidant"], "about": "In our oxidations by peroxides, ωB97M-V is on average 14 kJ/mol (about 12% of the barrier) above CCSD(T) at 100 highest saddles whose O–O is over 1.7 Å, by up to 49, but on average level with it at 292 shorter ones. So a barrier with a long O–O is probably too high, and its choice between two mechanisms with unlike O–O lengths is unreliable."}, {"for": ["H₂O₂, as an oxidant", "HO₂⁻, as an oxidant", "peracetic acid, as an oxidant"], "about": "The products' complex is the lowest oxidised form that was found, which may lie further steps beyond the last saddle."}], "members": [{"member": "water", "note": "Associative.", "ωB97M-V": 138.5, "PBE0-D3(BJ)": 133.5, "r²SCAN-D4": 126.0, "LC-ωPBE-D3(BJ)": 150.2, "ωB97M-V in C-PCM": 146.4}, {"member": "OH⁻", "note": "Associative.", "ωB97M-V": 71.8, "PBE0-D3(BJ)": 71.8, "r²SCAN-D4": 57.4, "LC-ωPBE-D3(BJ)": 81.9, "ωB97M-V in C-PCM": 63.8}, {"member": "HF", "note": "Associative. Its record lists a doubt.", "ωB97M-V": 123.8, "PBE0-D3(BJ)": 127.1, "r²SCAN-D4": 121.4, "LC-ωPBE-D3(BJ)": 143.7, "ωB97M-V in C-PCM": 147.0}, {"member": "F⁻", "note": "Direct.", "ωB97M-V": 117.9, "PBE0-D3(BJ)": 126.0, "r²SCAN-D4": 110.2, "LC-ωPBE-D3(BJ)": 136.5, "ωB97M-V in C-PCM": 113.4}, {"member": "HF₂⁻", "note": "Direct.", "ωB97M-V": 124.7, "PBE0-D3(BJ)": 132.3, "r²SCAN-D4": 118.4, "LC-ωPBE-D3(BJ)": 150.9, "ωB97M-V in C-PCM": 119.1}, {"member": "H₂O₂, as an oxidant", "note": "Oxidation in several steps.", "ωB97M-V": 130.9, "PBE0-D3(BJ)": 119.9, "r²SCAN-D4": 88.2, "LC-ωPBE-D3(BJ)": 150.6, "ωB97M-V in C-PCM": 127.9}, {"member": "HO₂⁻, as an oxidant", "note": "Oxidation in several steps. Its record lists a doubt.", "ωB97M-V": 87.8, "PBE0-D3(BJ)": 75.5, "r²SCAN-D4": 40.6, "LC-ωPBE-D3(BJ)": 116.0, "ωB97M-V in C-PCM": 71.4}, {"member": "peracetic acid, as an oxidant", "note": "Oxidation in several steps.", "ωB97M-V": 97.4, "PBE0-D3(BJ)": 87.3, "r²SCAN-D4": 58.6, "LC-ωPBE-D3(BJ)": 121.9, "ωB97M-V in C-PCM": 98.8}], "agreement": {"margin": 4.0, "all methods": {"on_each_member's_sign": {"agree": 8, "disagree": 0}, "on_each_pair's_order": {"agree": 18, "disagree": 5, "too_close_to_tell": 5}}, "PBE0-D3(BJ) against ωB97M-V": {"on_each_member's_sign": {"agree": 8, "disagree": 0}, "on_each_pair's_order": {"agree": 21, "disagree": 3, "too_close_to_tell": 4}, "mean_difference": -2.43, "mean_absolute_difference_as_percent_of_the_mean_size": 6.4, "mean_absolute_difference_in_changes_between_members_as_percent_of_their_mean_size": 36.5}, "r²SCAN-D4 against ωB97M-V": {"on_each_member's_sign": {"agree": 8, "disagree": 0}, "on_each_pair's_order": {"agree": 22, "disagree": 4, "too_close_to_tell": 2}, "mean_difference": -21.5, "mean_absolute_difference_as_percent_of_the_mean_size": 19.3, "mean_absolute_difference_in_changes_between_members_as_percent_of_their_mean_size": 76.7}, "LC-ωPBE-D3(BJ) against ωB97M-V": {"on_each_member's_sign": {"agree": 8, "disagree": 0}, "on_each_pair's_order": {"agree": 24, "disagree": 0, "too_close_to_tell": 4}, "mean_difference": 19.9, "mean_absolute_difference_as_percent_of_the_mean_size": 17.8, "mean_absolute_difference_in_changes_between_members_as_percent_of_their_mean_size": 28.2}, "ωB97M-V in C-PCM against ωB97M-V": {"on_each_member's_sign": {"agree": 8, "disagree": 0}, "on_each_pair's_order": {"agree": 25, "disagree": 1, "too_close_to_tell": 2}, "mean_difference": -0.625, "mean_absolute_difference_as_percent_of_the_mean_size": 7.8, "mean_absolute_difference_in_changes_between_members_as_percent_of_their_mean_size": 49.2}}}, {"quantity": "the path's highest free energy above the separate reactants at 25 °C, in kJ/mol", "methods_and_checks": ["Each cluster is a free molecule, whose name gives the bond that breaks after a dash, or as atoms 1 and 2 of its SMILES, and one step's rate isn't a film's etch rate. The functionals' values are def2-TZVPD single points by PySCF 2.15.1, in SMD water unless another continuum is named, on B3LYP-D4's structures, which a learned potential proposed, and with B3LYP-D4's vibrations. Any CCSD(T) is Psi4 1.11's DLPNO, with MP2's correction to the basis limit and ωB97M-V's solvation. The separate reactants are the cluster alone, and the etchant with its waters, each at 1 mol/L but for water, which is pure. Every method's barrier is along the path whose top is the lowest found by ωB97M-V, though it may start from a minimum beside that path, and every method's highest free energy is on that same path, which needn't be the lowest by the other methods. These calculations missed their check against measurements. ωB97M-V's barriers are 13 kJ/mol (17%) off on average for molecules in water, and order 49 of 53 clearly different pairs rightly, but its differences are about as far off as the measured ones are large. Against films' etch rates it's 27 kJ/mol (30%) off for Si, Ge and their compounds, and 44 (54%) too low for metals' oxides. It orders only 24 of 35 clear pairs of films rightly, and wrongly makes nitride faster than silica in dilute HF, and Ge slower than Si in H₂O₂.", {"for": ["OH⁻"], "about": "Water's own path also runs in such a bath, so a barrier above water's doesn't mean that this etchant slows the step."}, {"for": ["H₂O₂, as an oxidant", "HO₂⁻, as an oxidant", "peracetic acid, as an oxidant"], "about": "In our oxidations by peroxides, ωB97M-V is on average 14 kJ/mol (about 12% of the barrier) above CCSD(T) at 100 highest saddles whose O–O is over 1.7 Å, by up to 49, but on average level with it at 292 shorter ones. So a barrier with a long O–O is probably too high, and its choice between two mechanisms with unlike O–O lengths is unreliable."}, {"for": ["H₂O₂, as an oxidant", "HO₂⁻, as an oxidant", "peracetic acid, as an oxidant"], "about": "The products' complex is the lowest oxidised form that was found, which may lie further steps beyond the last saddle."}], "members": [{"member": "water", "ωB97M-V": 138.5, "PBE0-D3(BJ)": 133.5, "r²SCAN-D4": 126.0, "LC-ωPBE-D3(BJ)": 150.2, "ωB97M-V in C-PCM": 146.4}, {"member": "OH⁻", "ωB97M-V": 71.8, "PBE0-D3(BJ)": 71.8, "r²SCAN-D4": 57.4, "LC-ωPBE-D3(BJ)": 81.9, "ωB97M-V in C-PCM": 63.8}, {"member": "HF", "ωB97M-V": 123.8, "PBE0-D3(BJ)": 127.1, "r²SCAN-D4": 121.4, "LC-ωPBE-D3(BJ)": 143.7, "ωB97M-V in C-PCM": 147.0}, {"member": "F⁻", "ωB97M-V": 117.9, "PBE0-D3(BJ)": 126.0, "r²SCAN-D4": 110.2, "LC-ωPBE-D3(BJ)": 136.5, "ωB97M-V in C-PCM": 113.4}, {"member": "HF₂⁻", "ωB97M-V": 124.7, "PBE0-D3(BJ)": 132.3, "r²SCAN-D4": 118.4, "LC-ωPBE-D3(BJ)": 150.9, "ωB97M-V in C-PCM": 119.1}, {"member": "H₂O₂, as an oxidant", "ωB97M-V": 130.9, "PBE0-D3(BJ)": 119.9, "r²SCAN-D4": 88.2, "LC-ωPBE-D3(BJ)": 150.6, "ωB97M-V in C-PCM": 127.9}, {"member": "HO₂⁻, as an oxidant", "ωB97M-V": 87.8, "PBE0-D3(BJ)": 75.5, "r²SCAN-D4": 40.6, "LC-ωPBE-D3(BJ)": 116.0, "ωB97M-V in C-PCM": 71.4}, {"member": "peracetic acid, as an oxidant", "ωB97M-V": 97.4, "PBE0-D3(BJ)": 87.3, "r²SCAN-D4": 58.6, "LC-ωPBE-D3(BJ)": 121.9, "ωB97M-V in C-PCM": 98.8}], "agreement": {"margin": 4.0, "all methods": {"on_each_member's_sign": {"agree": 8, "disagree": 0}, "on_each_pair's_order": {"agree": 18, "disagree": 5, "too_close_to_tell": 5}}, "PBE0-D3(BJ) against ωB97M-V": {"on_each_member's_sign": {"agree": 8, "disagree": 0}, "on_each_pair's_order": {"agree": 21, "disagree": 3, "too_close_to_tell": 4}, "mean_difference": -2.43, "mean_absolute_difference_as_percent_of_the_mean_size": 6.4, "mean_absolute_difference_in_changes_between_members_as_percent_of_their_mean_size": 36.5}, "r²SCAN-D4 against ωB97M-V": {"on_each_member's_sign": {"agree": 8, "disagree": 0}, "on_each_pair's_order": {"agree": 22, "disagree": 4, "too_close_to_tell": 2}, "mean_difference": -21.5, "mean_absolute_difference_as_percent_of_the_mean_size": 19.3, "mean_absolute_difference_in_changes_between_members_as_percent_of_their_mean_size": 76.7}, "LC-ωPBE-D3(BJ) against ωB97M-V": {"on_each_member's_sign": {"agree": 8, "disagree": 0}, "on_each_pair's_order": {"agree": 24, "disagree": 0, "too_close_to_tell": 4}, "mean_difference": 19.9, "mean_absolute_difference_as_percent_of_the_mean_size": 17.8, "mean_absolute_difference_in_changes_between_members_as_percent_of_their_mean_size": 28.2}, "ωB97M-V in C-PCM against ωB97M-V": {"on_each_member's_sign": {"agree": 8, "disagree": 0}, "on_each_pair's_order": {"agree": 25, "disagree": 1, "too_close_to_tell": 2}, "mean_difference": -0.625, "mean_absolute_difference_as_percent_of_the_mean_size": 7.8, "mean_absolute_difference_in_changes_between_members_as_percent_of_their_mean_size": 49.2}}}, {"quantity": "the free energy of the whole reaction with the neutral reagent, between separate molecules with no explicit water at 25 °C, in kJ/mol", "methods_and_checks": ["Each cluster is a free molecule, whose name gives the bond that breaks after a dash, or as atoms 1 and 2 of its SMILES, and one step's rate isn't a film's etch rate. The functionals' values are def2-TZVPD single points by PySCF 2.15.1, in SMD water unless another continuum is named, on B3LYP-D4's structures, which a learned potential proposed, and with B3LYP-D4's vibrations. Any CCSD(T) is Psi4 1.11's DLPNO, with MP2's correction to the basis limit and ωB97M-V's solvation. The separate reactants are the cluster alone, and the etchant with its waters, each at 1 mol/L but for water, which is pure.", "Against eight measured equilibria, ωB97M-V's net reactions are 28 kJ/mol (109%) too favourable for the four in which HF replaces a borate's OH, and 6 (47%) off on average for the rest.", {"for": ["HF"], "about": "Against the NBS tables (Wagman et al., J. Phys. Chem. Ref. Data 11, Suppl. 2, 1982), ωB97M-V in SMD hydrates a lone HF 14 kJ/mol (43%) too weakly, and a water 4 kJ/mol (16%) too strongly, which by itself makes the side with HF too high."}], "members": [{"member": "water", "ωB97M-V": -26.1, "PBE0-D3(BJ)": -13.8, "r²SCAN-D4": -25.4, "LC-ωPBE-D3(BJ)": -21.9, "ωB97M-V in C-PCM": -25.5}, {"member": "HF", "ωB97M-V": -58.3, "PBE0-D3(BJ)": -42.8, "r²SCAN-D4": -57.6, "LC-ωPBE-D3(BJ)": -52.1, "ωB97M-V in C-PCM": -55.4}, {"member": "H₂O₂, as an oxidant", "ωB97M-V": -379.2, "PBE0-D3(BJ)": -360.9, "r²SCAN-D4": -371.4, "LC-ωPBE-D3(BJ)": -377.8, "ωB97M-V in C-PCM": -378.9}, {"member": "peracetic acid, as an oxidant", "ωB97M-V": -382.6, "PBE0-D3(BJ)": -361.9, "r²SCAN-D4": -365.3, "LC-ωPBE-D3(BJ)": -382.2, "ωB97M-V in C-PCM": -380.3}], "agreement": {"margin": 4.0, "all methods": {"on_each_member's_sign": {"agree": 4, "disagree": 0}, "on_each_pair's_order": {"agree": 5, "disagree": 1}}, "PBE0-D3(BJ) against ωB97M-V": {"on_each_member's_sign": {"agree": 4, "disagree": 0}, "on_each_pair's_order": {"agree": 5, "disagree": 0, "too_close_to_tell": 1}, "mean_difference": 16.7, "mean_absolute_difference_as_percent_of_the_mean_size": 7.9, "mean_absolute_difference_in_changes_between_members_as_percent_of_their_mean_size": 2.0}, "r²SCAN-D4 against ωB97M-V": {"on_each_member's_sign": {"agree": 4, "disagree": 0}, "on_each_pair's_order": {"agree": 5, "disagree": 0, "too_close_to_tell": 1}, "mean_difference": 6.63, "mean_absolute_difference_as_percent_of_the_mean_size": 3.1, "mean_absolute_difference_in_changes_between_members_as_percent_of_their_mean_size": 4.1}, "LC-ωPBE-D3(BJ) against ωB97M-V": {"on_each_member's_sign": {"agree": 4, "disagree": 0}, "on_each_pair's_order": {"agree": 5, "disagree": 0, "too_close_to_tell": 1}, "mean_difference": 3.05, "mean_absolute_difference_as_percent_of_the_mean_size": 1.4, "mean_absolute_difference_in_changes_between_members_as_percent_of_their_mean_size": 1.5}, "ωB97M-V in C-PCM against ωB97M-V": {"on_each_member's_sign": {"agree": 4, "disagree": 0}, "on_each_pair's_order": {"agree": 5, "disagree": 0, "too_close_to_tell": 1}, "mean_difference": 1.53, "mean_absolute_difference_as_percent_of_the_mean_size": 0.7, "mean_absolute_difference_in_changes_between_members_as_percent_of_their_mean_size": 0.7}}}]}